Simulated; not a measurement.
{"formula": "Li2PuSbSe4", "space_group": "P2/m", "property": "altermagnetism and spin splitting", "method": {"name": "r²SCAN", "program": "dft", "known_error": "Its classing of a given order agreed with a second analysis for all 137 antiferromagnets in our tests, so it is as sure as the calculated order and structure."}, "notes": ["The values leave out spin–orbit coupling.", "The remaining notes are on the crystal's structure and ground state.", "A partly filled 5f shell has several states in r²SCAN, and a calculation can end in one that is up to 0.1 eV per atom above the lowest, with another gap and another ranking of the magnetic orders.", "The moments on plutonium are the spins alone, without the orbital moment, which opposes the spin and is usually as large or larger. The real moments on plutonium, and their order, may be quite different, or they may vanish. With five 5f electrons plutonium's real moment is about 1 μB at most, and with six it is zero, so a larger spin here doesn't mean a larger real moment.", "r²SCAN puts the filled 5f levels of plutonium too high and the empty ones too low, so the real gap may be much wider than r²SCAN's.", "With spin–orbit coupling a gap in r²SCAN is usually too narrow, so it needn't be nearer the real one than the gap without.", "r²SCAN can choose the wrong magnetic order, or give one to a crystal that really has none."], "values": {"is_altermagnet": false, "largest_spin_moment_within_a_sphere_μB": 4.81}, "structure": {"cell": {"a": 6.92, "b": 4.127, "c": 7.143, "beta": 110.36}, "sites": [["Li", "1a", 0, 0, 0], ["Li", "1f", 0, 0.5, 0.5], ["Pu", "1e", 0.5, 0.5, 0], ["Sb", "1g", 0.5, 0, 0.5], ["Se", "2m", 0.2437, 0, 0.7432], ["Se", "2n", 0.2445, 0.5, 0.2506]], "relaxed_in": "r²SCAN", "starting_structure": "a calculated one from the Alexandria database"}, "ground_state": {"method": "r²SCAN", "program": "dft", "energy_above_hull_meV_per_atom": 12, "magnetic_order": "antiferromagnetic"}, "notes_on_the_results": {"notes": ["In the calculated order, spins are opposed in all of the Pu–Pu pairs at 4.13 Å. The real crystal's pattern can be another.", "It isn't an altermagnet, since a translation takes one spin's atoms to the other's, which makes the two spins' bands the same at every k-point. None of the orders that were searched is one."]}}